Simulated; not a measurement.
{"formula": "Ba2LaSbO6", "space_group": "R-3", "property": "point defect", "of": {"defect": "Zr on La's site"}, "method": {"name": "HSE06 supercell at one k-point, with the atoms held where r²SCAN left them after a search in PBEsol, and corrected for its size", "program": "VASP 6.6.1, with our DFT code for the band gap and the permittivities, and pydefect 0.10.1 for the correction", "known_error": "Twenty donors' levels were 0.13 eV from measured ones on average, but the eight deeper than 0.1 eV were 0.3 off and the worst 1.2."}, "notes": ["Charges from +1 to −3 were calculated, in a supercell of 60 atoms whose images lie 10.5 Å apart. There, at one mean-value k-point, away from Γ, VASP relaxed 14 defect structures with PBEsol, and then, with r²SCAN, the best at each charge that the defect held. A relaxation stops, often at its first step in the second functional, once it is predicted to gain under 4 meV more in the first or 8 meV in the second, and that gain is counted. One that runs out of steps may have up to 50 meV left. The size correction (after Kumagai and Oba) uses a static permittivity of 20 to 27 by axis.", "VASP then ran HSE06 on six of the defect's structures and on the perfect cell, with the atoms held. Those are the states that were stable in r²SCAN or might become so, with any other spin that lay lowest in PBEsol but that neither of the two could hold, and the hybrid hasn't tested any other charge. The valence-band top is the perfect cell's highest level, moved by r²SCAN's step from its k-point to the true top, and the gap of 5.9 eV is HSE06's by our DFT code. These values leave out spin–orbit coupling, which hardly changes the ground state's gap.", "Where Zr has a partly filled d or f shell, its levels are less sure, since its structures and spins come from semilocal functionals, and a hybrid too can misplace such a shell. Much of the conduction-band bottom lies on La, whose 4f levels r²SCAN misplaces, so the defect's levels are less sure than usual.", "Only the nearest neighbours are listed, so longer bonds may be left out.", "The remaining notes are on the crystal's structure and ground state.", "The gap in r²SCAN is typically 20 to 30% too narrow, by our tests."], "caution": "Some of these results are doubtful; see the notes after them.", "structure": {"cell": {"a": 6.14, "c": 14.852}, "sites": [["Ba", "6c", 0, 0, 0.2517], ["La", "3a", 0, 0, 0], ["Sb", "3b", 0, 0, 0.5], ["O", "18f", 0.031, 0.4669, 0.2441]], "relaxed_in": "r²SCAN", "starting_structure": "a calculated one from the Materials Project"}, "values": {"host_band_gap_eV": 5.85, "stable_charges": [1, -1, -3], "transition_levels": [{"charges": "+1/-1", "above_valence_band_eV": 4.24, "below_conduction_band_eV": 1.61}, {"charges": "-1/-3", "above_valence_band_eV": 4.29, "below_conduction_band_eV": 1.57}]}, "ground_state": {"method": "r²SCAN", "program": "our DFT code", "energy_above_hull_meV_per_atom": 0, "magnetic_order": "none"}, "notes_on_the_results": {"notes": ["As the Fermi level rises through the gap, the defect's charge goes from +1 to −1, then −3. (+1/−1) lies 4.24 eV above the valence-band top and 1.61 eV below the conduction-band bottom. It takes more than one electron at once (negative U), and there the charge 0 lies 0.57 eV higher. (−1/−3) lies 4.29 eV above the valence-band top and 1.57 eV below the conduction-band bottom. It takes more than one electron at once (negative U), and there the charge −2 lies 0.62 eV higher.", "Counting from the valence-band top, the study from r²SCAN's energies, in the same gap, has (+1/−1) at 4.33 eV; (−1/−3) at 4.38 eV.", "At a charge of +1, it has 6 O at 2.15 Å, where La had 6 O at 2.37 Å. At a charge of −1, it has 6 O at 1.91 to 2.19 Å, where La had 6 O at 2.37 Å. At a charge of −3, it has 6 O at 1.94 to 2.24 Å, where La had 6 O at 2.37 Å, and 4 O atoms have moved 0.6 to 0.7 Å off their sites.", "In the study in r²SCAN, the last two electrons at a charge of −3 leave the spin as it was, and this Zr's bonds about as long. So they may be a pair that the perfect crystal would trap too, which wasn't calculated, and that charge may not be the defect's own. HSE06 often makes so wide a gap too narrow, by a few tenths of an eV or, in the widest, by over 2 eV, so levels may lie further from one edge or both than is given, and one just inside the true gap may be missed."]}, "run_times": {"this_property": ["Our DFT code, r²SCAN single point (10 atoms, 4×4×4 k-mesh): 7 s on 4 vCPUs (AMD EPYC).", "Our DFT code, HSE06 single point with band energies (10 atoms, 3×3×3 k-mesh, bands at 1 k-point): 16 s on 16 vCPUs (AMD EPYC).", "Our DFT code, r²SCAN single point with band energies (10 atoms, 5×5×5 k-mesh, bands at 4 k-points): 10 s on 4 vCPUs (AMD EPYC).", "Our DFT code, r²SCAN DFPT Γ-point phonons, permittivity and Born charges with their ground state (10 atoms, 4×4×4 k-mesh, further k-points of its own for the field's response): 22 s on 16 vCPUs (AMD EPYC).", "pydefect, finite-size charge corrections, 23 runs: 2 to 3 s each on 4 vCPUs (AMD EPYC), summing to 53 s.", "Its runs, timed or not, include those on the perfect crystal, and the semilocal search for the defect's structures."]}}